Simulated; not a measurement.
{"formula": "K3Au3Sb2", "space_group": "R-3m", "property": "point defect", "of": {"defect": "Co on Au's site"}, "method": {"name": "HSE06 supercell at one k-point, with the atoms held where r²SCAN+rVV10 left them after a search in PBEsol, and corrected for its size", "program": "VASP 6.6.1, with our DFT code for the band gap and the permittivities, and pydefect 0.10.1 for the correction", "known_error": "Twelve levels of V to Ni in five semiconductors, none an oxide or halide, lay 0.2 eV too near the valence band on average and up to 0.75."}, "notes": ["Charges from +4 to −2 were calculated, in a supercell of 48 atoms whose images lie 11.8 Å apart. There, at one mean-value k-point, away from Γ, VASP relaxed 41 defect structures with PBEsol, and then, with r²SCAN+rVV10, the best at each charge that the defect held. A relaxation stops, often at its first step in the second functional, once it is predicted to gain under 4 meV more in the first or 8 meV in the second, and that gain is counted. One that runs out of steps may have up to 50 meV left. The size correction (after Kumagai and Oba) uses a static permittivity of 14.5 to 17.2 by axis.", "Where Co has a partly filled d or f shell, its levels are less sure, since its structures and spins come from semilocal functionals, and a hybrid too can misplace such a shell.", "Only the nearest neighbours are listed, so longer bonds may be left out.", "The remaining notes are on the crystal's structure and ground state.", "Without spin–orbit coupling, a narrow gap in r²SCAN+rVV10 of a compound of Sb, Te, Hg or Tl can be too wide as well as too narrow.", "With spin–orbit coupling a gap in r²SCAN+rVV10 is usually too narrow, so it needn't be nearer the real one than the gap without."], "structure": {"cell": {"a": 6.154, "c": 21.542}, "sites": [["K", "3a", 0, 0, 0], ["K", "6c", 0, 0, 0.4204], ["Au", "9d", 0.5, 0, 0.5], ["Sb", "6c", 0, 0, 0.2599]], "relaxed_in": "r²SCAN+rVV10", "starting_structure": "a measured one from the Crystallography Open Database"}, "values": {"host_band_gap_eV": 1.39, "stable_charges": [1, 0], "transition_levels": [{"charges": "+1/0", "above_valence_band_eV": 0.33, "below_conduction_band_eV": 1.06}]}, "ground_state": {"method": "r²SCAN+rVV10", "program": "our DFT code", "energy_above_hull_meV_per_atom": 0, "magnetic_order": "none"}, "notes_on_the_results": {"notes": ["VASP then ran HSE06 on three of the defect's structures and on the perfect cell, with the atoms held. Those are the states that were stable in r²SCAN or might become so, with any other spin that lay lowest in PBEsol but that neither of the two could hold, and the hybrid hasn't tested any other charge. The valence-band top is the perfect cell's highest level, moved by r²SCAN's step from its k-point to the true top, and the gap of 1.4 eV is HSE06's by our DFT code. These values leave out spin–orbit coupling, which narrows the ground state's gap by 0.31 eV.", "As the Fermi level rises through the gap, the defect's charge goes from +1 to 0. (+1/0) lies 0.33 eV above the valence-band top and 1.06 eV below the conduction-band bottom. No negative state was found to be stable in the gap.", "Counting from the valence-band top, the study from r²SCAN+rVV10's energies, in the same gap, has (+1/0) at 0.34 eV.", "At a charge of +1, with three unpaired electrons and 90% of the atoms' spin on one Co, it has 2 Sb at 2.55 Å and 4 Au at 2.78 to 2.81 Å, where Au had 2 Sb at 2.68 Å and 4 Au at 3.08 Å. At a charge of 0, with two unpaired electrons and 99% of the atoms' spin on one Co, it has 2 Sb at 2.58 Å and 4 Au at 2.81 to 2.85 Å, where Au had 2 Sb at 2.68 Å and 4 Au at 3.08 Å.", "In HSE06 some of the charge is in a band at a charge of +4, so that state is left out."]}, "run_times": {"this_property": ["Our DFT code, r²SCAN single point, 2 runs (8 atoms): 7 s (50 k-points) and 10 s (196 k-points) on 4 vCPUs (AMD EPYC).", "Our DFT code, r²SCAN single point with band energies, 2 runs (8 atoms, 50 k-points): 9 s (bands at 26 k-points) and 13 s (bands at 48 k-points) on 4 vCPUs (AMD EPYC).", "Our DFT code, HSE06 single point with band energies (8 atoms, 108 k-points, bands at 2 k-points): 86 s on 16 vCPUs (Intel Xeon).", "Our DFT code, r²SCAN single point with band energies (8 atoms, 108 k-points, bands at 4 k-points): 8 s on 4 vCPUs (Intel Xeon).", "Our DFT code, r²SCAN DFPT Γ-point phonons, permittivity and Born charges with their ground state (8 atoms, 108 k-points, 7×7×7 k-mesh for the density and further k-points of its own for the field's response): 2.6 min on 16 vCPUs (Intel Xeon).", "pydefect, finite-size charge corrections, 45 runs: 2 to 3 s each on 4 vCPUs, summing to 97 s.", "Its runs, timed or not, include those on the perfect crystal, and the semilocal search for the defect's structures."]}}